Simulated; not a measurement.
{"formula": "Ca2NiSi", "space_group": "Amm2", "property": "optical response and colour of a metal", "method": {"name": "r²SCAN", "program": "dft", "known_error": "In our tests on 21 metals, its reflectance near 633 nm missed the measured one by 4 percentage points in the median, but by 19 to 28 in copper, TiN and AuAl₂, and in an earlier test by 38 in VN."}, "notes": ["The spectrum is that of independent particles, without local fields or spin–orbit coupling. The free electrons' damping isn't calculated, but taken as 0.1 eV. The transitions between bands are smeared by 0.1 eV, and their lifetimes, which would smooth peaks and dips, are left out.", "A reflectance is a flat surface's at normal incidence, and the colour is that of its mirror reflection in daylight. They and ε are means over polarisations. The film is free-standing and has that mean ε, and the sunlight is AM1.5G. The sphere is far smaller than the wavelength, and a value for a range is a mean over photon energy. The dip is the lowest clear local minimum from 390 to 750 nm, and its place is only rough.", "The lowest plasmon is taken as the first energy at which ε₁ rises through zero with an ε₂ under 2, or under 5 if that zero is sharp. The strongest peak of energy loss can lie far higher. Over 8 eV ε₁ often grazes zero, so the plasmon can be many eV wide, and another zero could have counted. Its energy hasn't been tested against measurement."], "caution": "The crystal's structure or ground state is in some doubt; see the notes after the results.", "structure": {"cell": {"a": 4.261, "b": 4.597, "c": 9.598}, "sites": [["Ca", "2a", 0, 0, 0], ["Ca", "2b", 0.5, 0, 0.2984], ["Ni", "2a", 0, 0, 0.6811], ["Si", "2b", 0.5, 0, 0.6151]], "relaxed_in": "r²SCAN", "starting_structure": "a calculated one from the Alexandria database"}, "values": {"unscreened_plasma_energy_of_free_electrons_eV": 2.76, "least_unscreened_plasma_energy_over_polarisations_eV": 1.48, "polarisation_of_plasmon_and_onset": "along a", "lowest_plasmon_eV": 12.13, "interband_onset_eV": null, "reflectance_percent": {"450 nm": 34, "550 nm": 40, "633 nm": 48, "650 nm": 48}, "permittivity_at_633_nm": {"ε1": 0.53, "ε2": 12}, "dip_in_reflectance": {"wavelength_nm": 440, "reflectance_percent": 34}, "interband_ε2": {"0.5 eV": 17, "0.75 eV": 25, "1 eV": 16, "1.25 eV": 11, "1.5 eV": 12, "2 eV": 11, "3 eV": 8.3, "5 eV": 5.4}, "colour_CIELAB": {"L*": 71, "a*": 4, "b*": 9, "C*": 9}, "sunlight_absorbed_by_an_opaque_piece_percent": 54, "daylight_through_a_10_nm_film_percent": 43, "width_of_hyperbolic_range_eV": 0.54, "absorption_of_a_small_sphere_in_water_um2_per_um3": {"400 to 700 nm": 23, "700 to 1350 nm": 5.7}, "mean_interband_ε2_from_800_to_2500_nm": 17}, "ground_state": {"method": "r²SCAN", "program": "dft", "energy_above_hull_meV_per_atom": 73, "magnetic_order": "none"}, "notes_on_the_results": {"notes": ["The free electrons' plasma energy is 2.76 eV (4.1 along a, 1.9 along b and 1.5 along c). The plasmon is given for light polarised along a, where the crystal conducts best. That polarisation's ε₁ first rises through zero at 3.22 eV, but with an ε₂ of 7.6 that is too damped to count as a plasmon. The lowest zero that is sharp, or has little loss, is the plasmon at 12.13 eV.", "Up to 8 eV, the mean ε₂ of the transitions between bands has a local peak of 25 at 0.7 eV. For light polarised along a, the ε₂ of the transitions between bands is already over 1 at 0.3 eV, the lowest energy that is looked at, so no onset is given. A clear window, in which it stays under 1 just above the plasmon, is looked for only where the plasmon lies under 5 eV.", "At 633 nm, by axis, ε is −4.3 + 9.9i along a, −1.8 + 13i along b and 7.7 + 12i along c. Depending on the polarisation, it reflects 53% along a, 50% along b and 40% along c, a contrast of 13 points.", "The absorption of a small sphere of it in water has no strong, clear peak between 0.5 and 5 eV, but rises to 87 μm² per μm³ by 5 eV. The sphere's plasmon needs ε₁ near −3.5 and a small ε₂.", "From 1.07 eV to 1.61 eV the crystal is hyperbolic: ε₁ is negative for one polarisation and positive for another, and in both larger in size than ε₂. The loss matters least at 1.23 eV, where ε is −24 + 17i along a, 14 + 9.5i along b and 13 + 9.7i along c. Its lower end is set by the negative ε₁, and just beyond it ε is −29 + 29i along a. Its upper end is set by the negative ε₁, and just beyond it ε is −7.9 + 8.0i along a.", "The remaining notes are on the crystal's structure and ground state.", "Another structure of this formula, one from Alexandria in space group R3m, lies 54 meV per atom below the crystal."]}, "run_times": {"this_property": ["r²SCAN single point with independent-particle optics (4 atoms, 600 k-points, 300-point k-mesh for the optics, 64 bands, k·p interpolation between the k-points): 56 s on 4 vCPUs (AMD EPYC)."]}}